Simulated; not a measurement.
{"material": "amorphous Al₇₃La₂₇ oxynitride with 17% N", "nominal_atomic_percent": {"Al": 30.64, "La": 11.33, "N": 9.86, "O": 48.16}, "how_its_cells_were_made": "The learned potential PET-MAD-S 1.6 cooled 6 melts of about 100 atoms (starting temperature 3500 to 3900 K) at 77 to 87 K/ps, with its pressure corrected to DFT's, to 45% of their starting temperature, and then to 300 K in a few ps. VASP, in r²SCAN+rVV10 without spin, then relaxed each glass's atoms and volume at 0 K. Springs kept the hot anions from pairing. So fast a quench leaves more disorder than a real glass has, and the composition may really crystallise or unmix.", "cell": "Number 6 of 6. One cell's values scatter about the glass's.", "atoms_in_the_cell": {"Al": 30, "La": 12, "N": 10, "O": 48}, "structure": {"method": "A learned potential's quench, last relaxed in r²SCAN+rVV10 by our DFT code.", "cubic_cell_side_angstrom": 10.945, "positions_angstrom": {"Al": [[9.28, 3.94, 0.33], [3.63, 8.03, 3.29], [2.88, 10.0, 1.31], [5.39, 9.05, 0.72], [9.15, 3.05, 6.14], [4.64, 5.06, 4.11], [9.26, 8.68, 10.44], [3.08, 8.67, 7.77], [6.32, 9.89, 3.82], [6.36, 3.25, 10.77], [2.55, 1.79, 10.08], [8.54, 1.02, 10.19], [4.87, 10.74, 9.39], [2.12, 0.03, 7.84], [2.13, 10.31, 4.2], [7.85, 5.11, 5.15], [6.67, 0.87, 1.7], [9.31, 1.33, 3.61], [10.72, 1.92, 8.22], [4.48, 0.39, 6.29], [0.15, 10.17, 6.32], [5.4, 2.22, 8.31], [10.37, 4.15, 3.33], [6.69, 8.14, 8.78], [3.62, 3.77, 6.84], [4.39, 5.95, 7.57], [4.02, 2.76, 1.78], [1.42, 9.18, 10.06], [8.98, 7.92, 5.3], [9.98, 7.93, 8.0]], "La": [[1.16, 6.42, 5.2], [0.47, 6.27, 1.22], [5.84, 7.5, 5.64], [6.01, 2.5, 4.43], [1.08, 4.87, 8.65], [1.98, 2.53, 4.41], [7.88, 10.83, 6.98], [10.57, 9.01, 2.8], [0.33, 0.92, 1.04], [7.61, 6.36, 1.92], [8.12, 5.2, 8.54], [4.19, 5.9, 10.59]], "N": [[10.13, 7.13, 4.11], [9.67, 9.1, 6.58], [3.52, 4.7, 8.47], [1.19, 9.38, 0.88], [3.87, 10.35, 7.78], [3.92, 3.48, 3.52], [6.51, 5.3, 3.92], [4.6, 2.24, 6.63], [9.1, 1.21, 8.49], [8.42, 7.65, 9.1]], "O": [[3.03, 0.36, 5.29], [9.75, 0.08, 2.52], [5.79, 6.57, 8.47], [1.13, 2.5, 9.29], [6.51, 8.91, 7.22], [4.2, 10.46, 0.18], [6.99, 1.57, 0.1], [3.83, 8.51, 1.64], [7.65, 8.84, 4.4], [4.68, 5.06, 6.0], [10.31, 3.45, 7.37], [2.72, 8.16, 9.41], [10.68, 2.42, 3.21], [0.46, 10.57, 4.66], [5.88, 9.24, 9.91], [6.4, 10.05, 2.0], [7.58, 3.84, 6.41], [1.53, 9.37, 7.15], [8.05, 6.57, 6.12], [2.08, 8.56, 3.93], [6.21, 0.65, 8.47], [9.01, 1.49, 5.35], [0.99, 4.89, 3.38], [4.9, 8.91, 4.08], [9.36, 4.23, 4.74], [3.65, 6.41, 3.79], [2.0, 5.59, 10.85], [9.62, 4.72, 1.88], [5.95, 0.15, 5.15], [4.92, 3.83, 0.65], [3.62, 7.35, 6.81], [2.39, 0.13, 2.64], [2.55, 2.21, 0.84], [5.19, 1.55, 2.26], [6.33, 3.5, 9.04], [1.79, 0.05, 9.62], [7.6, 4.47, 0.17], [10.1, 4.99, 10.15], [7.67, 1.56, 2.99], [10.85, 6.52, 7.39], [9.43, 7.72, 1.0], [0.7, 0.82, 7.12], [9.54, 2.24, 0.21], [5.95, 7.32, 0.8], [10.81, 8.62, 9.45], [8.96, 10.37, 10.8], [2.02, 4.02, 6.12], [4.15, 1.64, 9.46]]}}, "density": {"method": "The volume that VASP's r²SCAN+rVV10 gave after the learned potential's quench.", "known_error": "It was 4% from the measured density (root mean square) in 45 oxide glasses and dense films.", "g_per_cm3": 4.29}, "thermal_conductivity": {"method": "Calculated by the harmonic theory of Allen and Feldman, in r²SCAN+rVV10 without spin, by our plane-wave PAW DFT code. That relaxed the cell's atoms again at its volume, to 0.003 eV/Å, and found its force constants by perturbation theory, at 500 eV and Γ. They were interpolated to 4×4×4 wavevectors, with the long-ranged forces of the Born charges. A mode's diffusivity sums its couplings to the others by the heat flux, and we gave that sum's delta function a Gaussian's standard deviation of 1.3 meV, which is four spacings of the lower half of the modes. The modes have Bose–Einstein statistics, and the structure is frozen at every temperature. Anharmonicity, the long free paths of sound waves, any electrons' heat and a film's interfaces are left out.", "known_error": "It usually reads low, and it failed its check on films. For about 55 bulk oxide glasses at room temperature, it gave a median 0.8 of the measured value, and 0.65 to 1.1 for eight in ten. About a quarter of those were measured as diffusivities, which we multiplied by our own heat capacities. For 19 oxide and nitride films the median was 0.8 too, but that range was 0.5 to 1.6, and it predicted the changes between one laboratory's films no better than assuming none. In–Zn and In–Ga–Zn oxides read 0.45 to 0.75, and no oxide of Hf or Zr could be checked. Other temperatures are nearly unchecked, and the cold values can be much lower still, as Si₃N₄'s was at 100 K.", "at_300_k_w_per_m_k": 0.893, "along_x_y_and_z_at_300_k_w_per_m_k": [0.89, 0.857, 0.933], "by_temperature_w_per_m_k": {"100 K": 0.402, "150 K": 0.584, "200 K": 0.721, "250 K": 0.821, "300 K": 0.893, "400 K": 0.987, "500 K": 1.04, "600 K": 1.07}}, "dielectric_response": {"method": "Perturbation theory in r²SCAN+rVV10 by our DFT code, on a shifted 2×2×2 mesh, with the ions' part from the harmonic modes at Γ. One soft mode can dominate that part in a cell.", "known_error": "These weren't themselves checked against measurements. In 356 oxide cells both constants were a median 2% above those of a method in VASP, whose static constant erred by about 25% against measured oxides. That one was 1.6 to 1.8 times too high for five of nine films with much La or Zr, and only 0.4 to 0.6 of the four highest measured constants, those of Nb₂O₅, SrTa₂O₆, LaLuO₃ and a bismuth borate.", "electronic_dielectric_constant": 3.62, "static_dielectric_constant": 14.7, "mean_born_charges_e": {"Al": 2.65, "La": 3.93, "N": -2.51, "O": -2.11}}, "run_times": ["r²SCAN+rVV10 relaxation, perturbation theory with a field and Allen–Feldman sums in our DFT code (100 atoms): 495 s on 16 vCPUs (AMD EPYC)."]}